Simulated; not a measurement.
{"formula": "Er2Be2GeO7", "space_group": "P-42_1m", "property": "band gap", "method": {"name": "HSE06, without phonons or spin–orbit coupling", "program": "our DFT code"}, "notes": ["Real 4f levels can lie within the gap, and absorb light below it.", "The remaining notes are on the crystal's structure and ground state.", "Er is calculated as trivalent, with its 4f electrons held in the core, so their moment and levels are left out. Its PAW file is pslibrary's, regenerated with an added f projector that was set by agreement with VASP."], "values": {"band_gap_eV": 6.31, "gap_type": "direct", "valence_top_at": "Γ", "conduction_bottom_at": "Γ", "least_direct_gap_eV": 6.31}, "structure": {"cell": {"a": 7.332, "c": 4.75}, "sites": [["Er", "4e", 0.1578, 0.6578, 0.4939], ["Be", "4e", 0.3643, 0.8643, 0.0498], ["Ge", "2a", 0, 0, 0], ["O", "2c", 0, 0.5, 0.8104], ["O", "4e", 0.3577, 0.8577, 0.7177], ["O", "8f", 0.0822, 0.1706, 0.78]], "relaxed_in": "r²SCAN", "starting_structure": "a measured one from the Crystallography Open Database"}, "ground_state": {"method": "r²SCAN", "program": "our DFT code", "energy_above_hull_meV_per_atom": 0, "band_gap_eV": 5.27, "magnetic_order_without_4f_moments": "none"}, "notes_on_the_results": {"on_the_method": {"known_error": "In our tests on 19 crystals other than halides to which it gave over 6 eV, HSE06 missed the measured gap, mostly an edge of absorption, by 0.65 eV on average, and was usually too narrow."}}, "run_times": {"this_property": ["Our DFT code, HSE06 single point with band energies (24 atoms, 36 k-points, bands at 4 k-points): 1.9 min on 16 vCPUs (AMD EPYC)."]}}